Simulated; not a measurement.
{"formula": "Sr(OH)2·H2O", "space_group": "Pmc2_1", "property": "band gap under pressure", "method": {"name": "r²SCAN+rVV10, from cells of slightly less and more volume with the shape and atoms relaxed, at 0 K", "program": "dft", "known_error": "In our tests of r²SCAN on nine mostly stiff crystals without moments, the gap's dE/d ln V was on average 1.0 eV from the measured one and its dE/dP 7 meV per GPa, though a soft crystal's error per GPa can be many times that."}, "notes": ["Its molecules, chains or layers are only weakly bound to one another, so the modulus, and any slope per GPa, is rough.", "The remaining notes are on the crystal's structure and ground state.", "The gap in r²SCAN+rVV10 is typically 20 to 30% too narrow, by our tests."], "caution": "The crystal's structure or ground state is in some doubt; see the notes after the results.", "values": {"gap_slope_with_pressure_meV_per_GPa": 57.9, "gap_slope_with_log_volume_eV": -2.99, "least_direct_gap_slope_with_log_volume_eV": -3.18, "hydrostatic_bulk_modulus_GPa": 51.7}, "structure": {"cell": {"a": 3.646, "b": 6.117, "c": 6.578}, "sites": [["Sr", "2a", 0, 0.1317, 0], ["O", "2a", 0, 0.2837, 0.3767], ["O", "2b", 0.5, 0.0632, 0.7162], ["O", "2b", 0.5, 0.4426, 0.011], ["H", "2b", 0.5, 0.2029, 0.648], ["H", "2b", 0.5, 0.4696, 0.1556], ["H", "4c", 0.2091, 0.3766, 0.4245]], "relaxed_in": "r²SCAN+rVV10", "starting_structure": "a calculated one from the Materials Project"}, "ground_state": {"method": "r²SCAN+rVV10", "program": "dft", "energy_above_hull_meV_per_atom": 0, "band_gap_eV": 5.01, "magnetic_order": "none"}, "notes_on_the_results": {"notes": ["With 2% less and more volume (steps of 0.02 in ln V), and the shape and atoms relaxed, the pressure changes by +1.08 and −0.98 GPa, which is a bulk modulus of 51.7 GPa. Each 1% of volume changes a by 0.14%, b by 0.39% and c by 0.47%.", "The r²SCAN+rVV10 gap changes by +61 meV when squeezed and by −59 meV when stretched, so dE/d ln V is −2.99 eV and dE/dP is 57.9 meV per GPa.", "The least direct gap changes by +64 meV when squeezed and by −63 meV when stretched, so its dE/d ln V is −3.18 eV and its dE/dP is 61.6 meV per GPa.", "The remaining notes are on the crystal's structure and ground state.", "Learned potentials relaxed some other structures of this formula and put them higher, and DFT didn't calculate them, so one may still be lower."]}, "run_times": {"this_property": ["r²SCAN+rVV10 relaxation in a fixed cell, 8 runs (16 atoms, 240 k-points): from 10 s (1 step) to 17 s (5 steps) on 16 vCPUs (AMD EPYC), summing to 1.7 min.", "r²SCAN+rVV10 single point with band energies, 3 runs (16 atoms, 60 k-points, bands at 35 k-points): 11 to 12 s each on 4 vCPUs (AMD EPYC), summing to 34 s.", "Together these used 29 vCPU-minutes."]}}